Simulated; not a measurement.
{"formula": "La3Sb2Se", "space_group": "Immm", "property": "Bader charges", "method": {"name": "r²SCAN+rVV10, with Bader's analysis of the density", "program": "our DFT code", "known_error": "In our tests on over 100 crystals, our DFT code's and VASP's mean charges of an element differed by 0.01 e in the median, and by about 0.3 e at most, in perchlorates, where our DFT code's match a calculation with all the electrons."}, "notes": ["A Bader charge is not an oxidation state: in a salt it's usually smaller, and in an alloy it also counts how the atoms share the space.", "Our own script averages the atoms' charges, and gives any maximum of the density on a bond between two like atoms of a non-metal or metalloid to those atoms.", "Electrons between the atoms, as in an electride, count as an atom's unless the density has a maximum there.", "The values leave out spin–orbit coupling."], "values": {"mean_charges_e": {"La": 1.59, "Sb": -1.66, "Se": -1.43}, "mean_basin_volumes_Å3": {"La": 24.2, "Sb": 43.5, "Se": 35.8}}, "structure": {"cell": {"a": 4.521, "b": 6.395, "c": 13.524}, "sites": [["La", "2a", 0, 0, 0], ["La", "4i", 0, 0, 0.3382], ["Sb", "4j", 0.5, 0, 0.1684], ["Se", "2d", 0.5, 0, 0.5]], "relaxed_in": "r²SCAN+rVV10", "starting_structure": "a calculated one from the Alexandria database"}, "ground_state": {"method": "r²SCAN+rVV10", "program": "our DFT code", "energy_above_hull_meV_per_atom": 0, "magnetic_order": "none"}, "run_times": {"this_property": ["Our DFT code, r²SCAN+rVV10 single point with Bader charges (6 atoms, 480 k-points): 66 s on 4 vCPUs (Intel Xeon)."]}}